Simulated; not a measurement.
{"formula": "Ca2MnZrO6", "space_group": "P2_1/c", "property": "band gap and magnetic moments under pressure", "method": {"name": "r²SCAN+U (U = 1.7 eV on Mn), from cells of slightly less and more volume with the shape and atoms relaxed, at 0 K", "program": "dft", "known_error": "In our tests of r²SCAN on nine mostly stiff crystals without moments, the gap's dE/d ln V was on average 1.0 eV from the measured one and its dE/dP 7 meV per GPa, though a soft crystal's error per GPa can be many times that, and those tests say nothing of a magnet's slopes."}, "notes": ["The remaining notes are on the crystal's structure and ground state.", "In our tests on oxides, the gap in r²SCAN with a U missed measured ones by 0.5 eV on average, and was about as often too wide as too narrow.", "r²SCAN+U can choose the wrong magnetic order, or give one to a crystal that really has none."], "caution": "The crystal's structure or ground state is in some doubt; see the notes after the results.", "values": {"gap_slope_with_pressure_meV_per_GPa": 33.7, "gap_slope_with_log_volume_eV": -6.08, "least_direct_gap_slope_with_log_volume_eV": -6.47, "log_moment_slope_with_log_volume": 0.45, "hydrostatic_bulk_modulus_GPa": 180}, "structure": {"cell": {"a": 5.425, "b": 5.532, "c": 9.414, "beta": 124.82}, "sites": [["Ca", "4e", 0.2381, 0.0454, 0.749], ["Mn", "2a", 0, 0, 0], ["Zr", "2d", 0.5, 0, 0.5], ["O", "4e", 0.1495, 0.2181, 0.4552], ["O", "4e", 0.2372, 0.6978, 0.4557], ["O", "4e", 0.3231, 0.0241, 0.2384]], "relaxed_in": "r²SCAN+U (U = 1.7 eV on Mn)", "starting_structure": "a calculated one from the Alexandria database"}, "ground_state": {"method": "r²SCAN+U", "program": "dft", "energy_above_hull_meV_per_atom": 3, "band_gap_eV": 2.56, "magnetic_order": "antiferromagnetic"}, "notes_on_the_results": {"notes": ["With 2% less and more volume (steps of 0.02 in ln V), and the shape and atoms relaxed, in the same magnetic order, the pressure changes by +3.76 and −3.45 GPa, which is a bulk modulus of 180 GPa. Each 1% of volume changes a by 0.34%, b by 0.32% and c by 0.34%, and the angles too.", "The r²SCAN+U gap changes by +120 meV when squeezed and by −123 meV when stretched, so dE/d ln V is −6.08 eV and dE/dP is 33.7 meV per GPa.", "The least direct gap changes by +129 meV when squeezed and by −130 meV when stretched, so its dE/d ln V is −6.47 eV and its dE/dP is 35.9 meV per GPa.", "The integral of the spin density's size, which is 0.34 μB per atom, changes by −0.86% when squeezed and by +0.95% when stretched, so d ln m/d ln V is 0.45.", "The remaining notes are on the crystal's structure and ground state.", "In rougher runs, whose k-points may differ, another magnetic order lies only 1.2 meV per Mn above the one that is given, and has a gap in r²SCAN+U that is about 0.3 eV wider."]}, "run_times": {"this_property": ["r²SCAN+U relaxation in a fixed cell, 7 runs (20 atoms, 168 k-points, spin-polarised): from 31 s (1 step) to 56 s (4 steps) on 16 vCPUs (AMD EPYC), summing to 5.6 min.", "r²SCAN+U single point with band energies, 3 runs (20 atoms, 168 k-points, spin-polarised): from 31 s (bands at 64 k-points) to 38 s (bands at 102 k-points) on 16 vCPUs (AMD EPYC), summing to 1.7 min.", "Together these used 2.0 vCPU-hours."]}}